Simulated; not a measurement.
{"formula": "CaPdAl", "space_group": "Pbcm", "property": "orbital make-up of the electronic states", "method": {"name": "r²SCAN, with Löwdin's projections of the states", "program": "our DFT code", "known_error": "In our tests on 61 crystals, our DFT code and VASP agreed within 0.05 eV on a centre and 1 point on a share nine times in ten, but another choice of orbitals often changes a share by 10 to 60% of itself, and typically moves a centre by 0.1 eV, or by 0.3 for an early metal's d and 0.7 for a metal's p."}, "notes": ["Our DFT code projects the states on free atoms' orbitals, made orthogonal by Löwdin's method, and our own script averages over energy, so counts and shares are approximate.", "A shell's centre is the mean energy of the middle 80% of its filled states, over all its element's atoms, and its marks are the means around their 10% and 90% points. Its count includes its share of the bonds, so a formally empty shell has one too.", "Energies are from the Fermi level, and states are counted down to −12 eV, or −17 for Al 3p. A shell may have gaps between its marks, so its centre is a mean and needn't be a level. Weight in a distant band can pull a mark far out, and the centre too.", "Densities of states are of both spins, and are converged to about 5%, except beside narrow peaks and in dips. Those at the Fermi level are averaged over about 0.1 eV, so beside a steep edge they take in its tail.", "The rest of the states lies in shells that aren't named, such as most elements' outer s, or in no orbital, as between the atoms. Most metals' empty p shells aren't projected on, so their neighbours' counts and shares take in part of that weight.", "The empty d shell of Ca is projected on for the shares, and not for the counts.", "The d shell of Ca is wide enough to take in part of the neighbours' states, so its weight at the Fermi level can be too high."], "structure": {"cell": {"a": 5.707, "b": 7.858, "c": 5.578}, "sites": [["Ca", "4d", 0.1371, 0.0993, 0.25], ["Pd", "4d", 0.3729, 0.476, 0.25], ["Al", "4c", 0.6045, 0.25, 0]], "relaxed_in": "r²SCAN", "starting_structure": "a calculated one from the Materials Project"}, "values": {"filled_shells": {"Pd 4d": {"electrons_per_atom": 9.5, "centre_eV": -3.55, "lower_mark_eV": -4.6, "upper_mark_eV": -2.4}, "Al 3p": {"electrons_per_atom": 2.6, "centre_eV": -2.72, "lower_mark_eV": -5.8, "upper_mark_eV": -0.4}}, "states_at_the_fermi_level_per_eV_per_atom": 0.37, "mean_states_per_eV_per_atom_in_ranges_from_the_fermi_level": {"−1.5 to 0 eV": 0.39, "−0.3 to 0 eV": 0.4, "0 to 0.3 eV": 0.4, "0 to 1.5 eV": 0.53}, "shares_at_the_fermi_level_percent": {"Al 3p": 36, "Ca 3d": 29, "Pd 4d": 9, "the rest": 26}, "states_at_the_fermi_level_per_eV_per_atom_of_its_element": {"Ca 3d": 0.33, "Pd 4d": 0.1, "Al 3p": 0.4}}, "ground_state": {"method": "r²SCAN", "program": "our DFT code", "energy_above_hull_meV_per_atom": 0, "magnetic_order": "none"}, "notes_on_the_results": {"notes": ["Within 1.5 eV of the Fermi level the density of states, per eV and atom and averaged over about 0.1 eV, is highest (0.76) at +1.25 eV. Within 1.5 eV of the Fermi level it is lowest (0.31) at −1.25 eV."]}, "run_times": {"this_property": ["Our DFT code, r²SCAN single point with density of states, 2 runs (12 atoms, 210 k-points, 1,296-point k-mesh for the density of states): 36 to 42 s each on 16 vCPUs.", "Of these, the runs added for the analysis of the shells used 9.6 vCPU-minutes.", "Of these, the runs added for the analysis of the Fermi level used 11 vCPU-minutes."]}}